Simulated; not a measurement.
{"formula": "Pb(HF2)F3", "space_group": "C2/c", "property": "electric field gradients and quadrupole couplings", "method": {"name": "r²SCAN+rVV10", "program": "dft", "known_error": "In our tests on 74 crystals, 83 quadrupole couplings of various elements lay typically 10% from the measured ones, and within 25% four times in five, though small ones can be far off."}, "notes": ["The gradients are for atoms at rest. Vzz is the tensor's principal value of largest size. A coupling is the size of eQVzz/h, for the isotope's tabulated quadrupole moment Q (Stone, IAEA, INDC(NDS)-0833, 2021). A site's number counts its element's sites in the structure's order.", "Spin–orbit coupling is left out, which can move the gradients at and beside Pb. In our tests it moved some heavy elements' by next to nothing, and Bi's in Bi₂Se₃ by over half.", "We haven't compared a gradient at Pb with measurement, so the known error doesn't cover it.", "Our tests had no ²H.", "The remaining notes are on the crystal's structure and ground state.", "The gap of a halide in r²SCAN+rVV10 is typically 25 to 35% too narrow, by our tests."], "caution": "Some of these results are doubtful; see the notes after them.", "values": {"sites": {"Pb": {"Vzz_1e21_V_per_m2": -44.1, "asymmetry": 0.64}, "H": {"Vzz_1e21_V_per_m2": 0.87, "asymmetry": 0.21, "Vzz_axis": "towards a neighbouring F", "isotope": "2H", "quadrupole_coupling_size_MHz": 0.06, "highest_NQR_line_MHz": 0.048}, "F1": {"Vzz_1e21_V_per_m2": 15.7, "asymmetry": 0.28}, "F2": {"Vzz_1e21_V_per_m2": 12.0, "asymmetry": 0.88}, "F3": {"Vzz_1e21_V_per_m2": 22.6, "asymmetry": 0.02}}}, "structure": {"cell": {"a": 9.829, "b": 5.229, "c": 8.19, "beta": 124.72}, "sites": [["Pb", "4a", 0, 0, 0], ["H", "4e", 0, 0.3654, 0.25], ["F", "4e", 0, 0.8624, 0.25], ["F", "8f", 0.0631, 0.3518, 0.4176], ["F", "8f", 0.2337, 0.1038, 0.1751]], "relaxed_in": "r²SCAN+rVV10", "starting_structure": "a calculated one from the Alexandria database"}, "ground_state": {"method": "r²SCAN+rVV10", "program": "dft", "energy_above_hull_meV_per_atom": 63, "magnetic_order": "none"}, "notes_on_the_results": {"notes": ["Where the asymmetry is near 1, Vzz's sign and axis say little."]}, "run_times": {"this_property": ["r²SCAN+rVV10 single point with electric field gradients (14 atoms, 240 k-points): 12 s on 16 vCPUs (Intel Xeon)."]}}